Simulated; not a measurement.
{"formula": "Sr2MnO3Br", "space_group": "P4/nmm", "property": "Bader charges", "method": {"name": "r²SCAN+U+rVV10 (U = 1.7 eV on Mn), with Bader's analysis of the density", "program": "our DFT code", "known_error": "In our tests on over 100 crystals, our DFT code's and VASP's mean charges of an element differed by 0.01 e in the median, and by about 0.3 e at most, in perchlorates, where our DFT code's match a calculation with all the electrons."}, "notes": ["Sites are numbered by element in the order of the structure's list, and are given only where an element's atoms differ by 0.05 e or more.", "A Bader charge is not an oxidation state: in a salt it's usually smaller, and in an alloy it also counts how the atoms share the space.", "Our own script averages the atoms' charges, and gives any maximum of the density on a bond between two like atoms of a non-metal or metalloid to those atoms.", "Electrons between the atoms, as in an electride, count as an atom's unless the density has a maximum there.", "The remaining notes are on the crystal's structure and ground state.", "r²SCAN+U+rVV10 can choose the wrong magnetic order, or give one to a crystal that really has none."], "caution": "The crystal's structure or ground state is in some doubt; see the notes after the results.", "values": {"mean_charges_e": {"Sr": 1.57, "Mn": 1.73, "O": -1.37, "Br": -0.78}, "charges_of_unlike_sites_e": {"O1": -1.43, "O2": -1.33}, "mean_basin_volumes_Å3": {"Sr": 16.5, "Mn": 8.4, "O": 13.8, "Br": 33.7}}, "structure": {"origin_choice": 2, "cell": {"a": 3.874, "c": 15.504}, "sites": [["Sr", "2c", 0.25, 0.25, 0.0864], ["Sr", "2c", 0.25, 0.25, 0.3214], ["Mn", "2c", 0.25, 0.25, 0.8017], ["O", "2c", 0.25, 0.25, 0.9299], ["O", "4f", 0.75, 0.25, 0.2162], ["Br", "2c", 0.25, 0.25, 0.5856]], "relaxed_in": "r²SCAN+U+rVV10 (U = 1.7 eV on Mn)", "starting_structure": "a calculated one, made by putting other elements into a structure from the Materials Project or the Crystallography Open Database and relaxing it with the learned potential PET-OMat"}, "ground_state": {"method": "r²SCAN+U+rVV10", "program": "our DFT code", "energy_above_hull_meV_per_atom": 10, "magnetic_order": "ferromagnetic", "kind_of_order_is_decided_in_this_method": false}, "notes_on_the_results": {"notes": ["The remaining notes are on the crystal's structure and ground state.", "The magnetic order is undecided, since the lowest states are too close to rank with confidence.", "The Mn ions lie on a symmetry axis and, by a rough count from the net moment, may have their d level partly filled, and no run started from a Jahn–Teller distortion that alternates from ion to ion. So r²SCAN+U+rVV10 could have missed a gap that needs such a distortion, or an order of the orbitals or charges.", "The crystal comes out as a metal with its U, which suits insulators: a U favours moments, and an order of charges or orbitals that would open a gap can be missed."]}, "run_times": {"this_property": ["Our DFT code, r²SCAN+U+rVV10 single point with Bader charges (14 atoms, 392 k-points, spin-polarised): 69 s on 16 vCPUs (Intel Xeon)."]}}